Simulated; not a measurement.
{"material": "VSb₂ on Si(001)", "family": "metallic compounds on silicon and germanium", "design": {"semiconductor": "Si", "face": "(001)", "contact": "VSb2"}, "name": "VSb₂ on Si(001)", "semiconductor": "Si", "semiconductor_face": "(001)", "contact": "VSb2", "contact_structure": "relaxed from COD 8100157", "contact_space_group": "I4/mcm", "spin": "none, so any magnetic order is left out", "terminating_element": null, "segregated_element": null, "method": "Periodic cells of alternating semiconductor and contact, each with two interfaces and its own orientation of the contact, which takes the strain. The learned potential PET-MAD chose each cell's endings and arrangement. Our DFT code then relaxed all but the semiconductor's middle in r²SCAN (PAW, 480 eV). A barrier joins r²SCAN's Fermi level to the bulk's HSE06 band edges through the electrostatic potential in that middle, with spin–orbit coupling in the valence edge. It and the interface energy are means of the cell's two interfaces. The interface energy is against the bulk semiconductor and the strained contact, whose strain energy is the learned potential's, at the chemical potentials given, which are in the middle of any range that is left free, and against the pure element for any added atoms. That with no reservoir has each cell at the potentials that favour it least, of those that the two crystals allow. A relaxation has settled once its forces are under 0.12 eV/Å and the next step promises under 0.03 eV, or once they are under 0.35 eV/Å and two steps have gained under 0.03 eV.", "check_against_measurements": {"summary": "This method failed its comparison with measurements on such contacts. Against published barriers of 12 compound contacts on Si and Ge, half of them sputtered nitrides and most with one reading, it was 0.30 eV off (root mean square). The difference between two contacts was 0.36 eV off, which is worse than the 0.26 eV of predicting none, and had the right sign in only 7 of 18 pairs that differ by 0.2 eV or more. Three of the nitrides, including the worst miss, had an amorphous layer at the interface, which the calculation lacks, but it fails without them too. SiGe and interface energies are unchecked. So these values are this method's, and aren't known to be a real contact's.", "properties": {}}, "notes": ["every interface is clean and at 0 K; the search lets the outer 3 to 4 Å of each crystal mix, which for a reactive metal can take up most or all of the contact, as that may be only 11 Å thick", "the search is short and can miss the lowest arrangement, and the barriers have no image lowering or band bending", "the k-mesh is shifted to leave out the zone's centre, so states at a band's very edge aren't sampled; a negative barrier means that the Fermi level lies in the band, and its size is rough", "VASP supplied the band edges' small steps from the k-mesh to the true extrema, and the spin–orbit shift"], "electron_barrier_eV": 0.54, "hole_barrier_eV": 0.58, "hse06_band_gap_eV": 1.12, "interface_energy_J_per_m2": 0.81, "interface_energy_with_no_reservoir_J_per_m2": 0.85, "values_are": "means over the cells", "cells_without_a_result": 0, "barrier_standard_error_eV": 0.08, "barrier_standard_error_is": "from these cells' scatter", "chemical_potentials_against_the_elements_eV": {"Si": 0.0, "V": -0.09, "Sb": -0.04}, "cells": [{"contact_face": "(110)", "contact_strains_percent": [0.9, -5.7], "area_angstrom2": 74.0, "formula": "Sb39Si87V12", "electron_barrier_eV": 0.63, "hole_barrier_eV": 0.49, "interface_energy_J_per_m2": 0.52, "rough_electron_barriers_at_the_semiconductors_upper_and_lower_faces_from_the_field_in_its_middle_eV": [0.68, 0.58], "k_mesh": [6, 2, 1], "largest_force_eV_per_angstrom": 0.04, "relaxation_settled": true, "thickest_mixed_layer_angstrom": 0.0, "contact_atoms": 51, "contact_atoms_over_3.6_angstrom_from_the_semiconductors": 42, "structure_from_the_learned_potential": {"lattice_angstrom": [[3.846, 3.846, 0.0], [-11.539, 7.693, 0.0], [-2.211, 3.852, 42.62]], "species": ["Sb", "Sb", "Sb", "Sb", "Sb", "Sb", "Sb", "Sb", "Sb", "Sb", "Sb", "Sb", "Sb", "Si", "Si", "Si", "Si", "Si", "Si", "Si", "Si", "Si", "Si", "Si", "Si", "Si", "Si", "Si", "Si", "Si", "Si", "Si", "Si", "Si", "Si", "Si", "Si", "Si", "Si", "Si", "Si", "Si", "Si", "Si", "Si", "Si", "Si", "Si", "Si", "Si", "Si", "Si", "Si", "Si", "Si", "Si", "Si", "Si", "Si", "Si", "Si", "Si", "Si", "Si", "Si", "Si", "Si", "Si", "Si", "Si", "Si", "Si", "Si", "Si", "Si", "Si", "Si", "Si", "Si", "Si", "Si", "Si", "Si", "Si", "Si", "Si", "Si", "Si", "Si", "Si", "Si", "Si", "Si", "Si", "Si", "Si", "Si", "Si", "Si", "Si", "Sb", "Sb", "Sb", "Sb", "Sb", "Sb", "Sb", "Sb", "Sb", "Sb", "Sb", "Sb", "Sb", "Sb", "V", "V", "V", "V", "V", "V", "Sb", "Sb", "Sb", "Sb", "Sb", "Sb", "Sb", "Sb", "Sb", "Sb", "Sb", "Sb", "V", "V", "V", "V", "V", "V"], "cartesian_positions_angstrom": [[1.244, 4.549, -17.753], [-8.997, 7.116, -17.769], [-3.879, 5.83, -17.752], [-1.786, 3.679, -16.465], [-5.984, 7.983, -16.468], [-6.94, 4.98, -16.473], [-0.829, 6.68, -16.458], [0.436, 1.547, -16.45], [-8.198, 10.103, -16.46], [1.757, 3.408, -13.161], [-9.436, 8.158, -13.166], [-3.114, 3.789, -11.987], [-4.576, 7.76, -11.988], [3.854, 3.855, -11.551], [-0.338, 3.76, -11.45], [-7.345, 7.792, -11.452], [-3.846, 5.775, -10.364], [0.056, 5.753, -10.256], [-7.745, 5.802, -10.256], [-0.069, 1.874, -10.124], [-7.614, 9.68, -10.125], [-1.931, 5.866, -8.944], [-5.759, 5.681, -8.944], [1.928, 1.93, -8.845], [-1.964, 1.873, -8.772], [-5.723, 9.677, -8.769], [-5.745, 7.653, -7.546], [-1.944, 3.894, -7.544], [-1.924, 7.696, -7.478], [1.904, 3.818, -7.432], [-9.591, 7.733, -7.432], [3.849, 3.847, -6.104], [-3.853, 7.683, -6.132], [-7.65, 7.694, -6.124], [-0.037, 3.847, -6.124], [-3.84, 3.858, -6.132], [0.0, 1.923, -4.76], [-7.693, 5.77, -4.76], [-7.693, 9.616, -4.76], [0.0, 5.77, -4.76], [-3.846, 5.77, -4.76], [-5.77, 9.616, -3.4], [-1.923, 5.77, -3.4], [-5.77, 5.77, -3.4], [1.923, 1.923, -3.4], [-1.923, 1.923, -3.4], [-9.616, 7.693, -2.04], [-1.923, 7.693, -2.04], [-5.77, 7.693, -2.04], [1.923, 3.846, -2.04], [-1.923, 3.846, -2.04], [-3.846, 7.693, -0.68], [0.0, 3.846, -0.68], [-3.846, 3.846, -0.68], [-7.693, 7.693, -0.68], [3.846, 3.846, -0.68], [-7.693, 5.77, 0.68], [0.0, 5.77, 0.68], [-3.846, 5.77, 0.68], [-7.693, 9.616, 0.68], [0.0, 1.923, 0.68], [-1.923, 5.77, 2.04], [1.923, 1.923, 2.04], [-1.923, 1.923, 2.04], [-5.77, 5.77, 2.04], [-5.77, 9.616, 2.04], [-1.923, 7.693, 3.4], [1.923, 3.846, 3.4], [-1.923, 3.846, 3.4], [-5.77, 7.693, 3.4], [-9.616, 7.693, 3.4], [0.0, 3.846, 4.76], [-7.693, 7.693, 4.76], [3.846, 3.846, 4.76], [-3.846, 3.846, 4.76], [-3.846, 7.693, 4.76], [0.026, 5.769, 6.092], [-7.686, 9.597, 6.14], [0.002, 1.911, 6.128], [-3.859, 5.788, 6.105], [-7.718, 5.781, 6.159], [-1.904, 5.824, 7.399], [-5.767, 5.814, 7.494], [-1.924, 1.877, 7.486], [-9.615, 9.549, 7.491], [-5.799, 9.614, 7.57], [-1.919, 3.902, 8.696], [-5.717, 3.872, 8.799], [1.919, 3.749, 8.857], [-5.752, 7.684, 8.954], [-9.699, 7.693, 8.972], [-3.766, 3.886, 10.119], [-0.073, 3.786, 10.105], [-3.711, 7.649, 10.234], [-7.737, 7.644, 10.291], [3.727, 3.891, 10.402], [0.496, 5.74, 11.271], [-3.527, 5.725, 11.586], [-0.905, 2.034, 11.543], [-7.579, 5.698, 11.617], [-8.095, 9.534, 12.027], [-1.313, 5.702, 13.187], [-5.535, 6.059, 13.252], [-5.586, 9.032, 13.4], [-0.479, 3.022, 13.916], [-9.128, 8.806, 16.704], [-2.704, 2.4, 16.656], [-3.994, 7.548, 16.718], [-0.496, 0.221, 16.695], [-6.902, 6.7, 16.74], [-1.807, 5.422, 16.772], [0.335, 3.262, 18.026], [-6.084, 9.675, 18.036], [-4.806, 4.555, 18.041], [-7.369, 5.174, 19.14], [-2.253, 3.881, 19.127], [-8.65, 10.298, 19.124], [-2.896, 6.478, 19.153], [-1.601, 1.347, 19.093], [-8.02, 7.763, 19.138], [-5.455, 7.116, 19.953], [-0.319, 5.82, 19.924], [-10.582, 8.392, 19.937], [-3.41, 4.939, 21.445], [1.726, 3.667, 21.428], [-8.534, 6.229, 21.444], [-6.205, 4.146, 21.457], [-1.073, 2.863, 21.432], [-7.486, 9.279, 21.446], [-0.32, 5.825, 22.948], [-10.569, 8.396, 22.937], [-5.451, 7.112, 22.948], [-2.895, 6.47, 23.762], [-1.595, 1.336, 23.745], [-8.016, 7.751, 23.77], [-2.244, 3.902, 23.755], [-8.643, 10.316, 23.76], [-7.382, 5.189, 23.769]]}, "structure_relaxed_in_r2scan": {"lattice_angstrom": [[3.846, 3.846, 0.0], [-11.539, 7.693, 0.0], [-2.241, 3.862, 42.47]], "species": ["Sb", "Sb", "Sb", "Sb", "Sb", "Sb", "Sb", "Sb", "Sb", "Sb", "Sb", "Sb", "Sb", "Si", "Si", "Si", "Si", "Si", "Si", "Si", "Si", "Si", "Si", "Si", "Si", "Si", "Si", "Si", "Si", "Si", "Si", "Si", "Si", "Si", "Si", "Si", "Si", "Si", "Si", "Si", "Si", "Si", "Si", "Si", "Si", "Si", "Si", "Si", "Si", "Si", "Si", "Si", "Si", "Si", "Si", "Si", "Si", "Si", "Si", "Si", "Si", "Si", "Si", "Si", "Si", "Si", "Si", "Si", "Si", "Si", "Si", "Si", "Si", "Si", "Si", "Si", "Si", "Si", "Si", "Si", "Si", "Si", "Si", "Si", "Si", "Si", "Si", "Si", "Si", "Si", "Si", "Si", "Si", "Si", "Si", "Si", "Si", "Si", "Si", "Si", "Sb", "Sb", "Sb", "Sb", "Sb", "Sb", "Sb", "Sb", "Sb", "Sb", "Sb", "Sb", "Sb", "Sb", "V", "V", "V", "V", "V", "V", "Sb", "Sb", "Sb", "Sb", "Sb", "Sb", "Sb", "Sb", "Sb", "Sb", "Sb", "Sb", "V", "V", "V", "V", "V", "V"], "cartesian_positions_angstrom": [[1.261, 4.542, -17.647], [-9.002, 7.101, -17.657], [-3.873, 5.823, -17.632], [-1.766, 3.675, -16.382], [-5.978, 7.967, -16.386], [-6.902, 4.968, -16.379], [-0.848, 6.686, -16.377], [0.445, 1.56, -16.413], [-8.179, 10.084, -16.418], [1.733, 3.385, -13.114], [-9.444, 8.154, -13.119], [-3.075, 3.789, -11.976], [-4.631, 7.748, -11.975], [3.839, 3.844, -11.508], [-0.333, 3.762, -11.406], [-7.375, 7.775, -11.412], [-3.85, 5.769, -10.355], [0.067, 5.763, -10.235], [-7.769, 5.775, -10.237], [-0.07, 1.868, -10.098], [-7.632, 9.667, -10.098], [-1.931, 5.872, -8.944], [-5.771, 5.666, -8.946], [1.919, 1.922, -8.823], [-1.964, 1.875, -8.756], [-5.738, 9.661, -8.758], [-5.756, 7.639, -7.549], [-1.941, 3.898, -7.549], [-1.926, 7.693, -7.473], [1.901, 3.817, -7.422], [-9.597, 7.719, -7.423], [3.845, 3.846, -6.099], [-3.861, 7.681, -6.134], [-7.654, 7.691, -6.121], [-0.043, 3.848, -6.121], [-3.837, 3.859, -6.134], [0.0, 1.923, -4.76], [-7.693, 5.77, -4.76], [-7.693, 9.616, -4.76], [0.0, 5.77, -4.76], [-3.846, 5.77, -4.76], [-5.77, 9.616, -3.4], [-1.923, 5.77, -3.4], [-5.77, 5.77, -3.4], [1.923, 1.923, -3.4], [-1.923, 1.923, -3.4], [-9.616, 7.693, -2.04], [-1.923, 7.693, -2.04], [-5.77, 7.693, -2.04], [1.923, 3.846, -2.04], [-1.923, 3.846, -2.04], [-3.846, 7.693, -0.68], [0.0, 3.846, -0.68], [-3.846, 3.846, -0.68], [-7.693, 7.693, -0.68], [3.846, 3.846, -0.68], [-7.693, 5.77, 0.68], [0.0, 5.77, 0.68], [-3.846, 5.77, 0.68], [-7.693, 9.616, 0.68], [0.0, 1.923, 0.68], [-1.923, 5.77, 2.04], [1.923, 1.923, 2.04], [-1.923, 1.923, 2.04], [-5.77, 5.77, 2.04], [-5.77, 9.616, 2.04], [-1.923, 7.693, 3.4], [1.923, 3.846, 3.4], [-1.923, 3.846, 3.4], [-5.77, 7.693, 3.4], [-9.616, 7.693, 3.4], [0.0, 3.846, 4.76], [-7.693, 7.693, 4.76], [3.846, 3.846, 4.76], [-3.846, 3.846, 4.76], [-3.846, 7.693, 4.76], [0.038, 5.768, 6.096], [-7.679, 9.596, 6.136], [0.003, 1.912, 6.134], [-3.854, 5.787, 6.101], [-7.714, 5.781, 6.154], [-1.899, 5.821, 7.393], [-5.761, 5.815, 7.483], [-1.92, 1.883, 7.505], [-9.603, 9.56, 7.489], [-5.793, 9.612, 7.565], [-1.913, 3.913, 8.71], [-5.717, 3.872, 8.784], [1.923, 3.751, 8.864], [-5.743, 7.679, 8.94], [-9.684, 7.695, 8.949], [-3.773, 3.881, 10.111], [-0.065, 3.802, 10.114], [-3.707, 7.654, 10.217], [-7.725, 7.634, 10.257], [3.752, 3.912, 10.378], [0.497, 5.753, 11.281], [-3.527, 5.732, 11.558], [-0.907, 2.044, 11.524], [-7.58, 5.701, 11.59], [-8.073, 9.535, 11.965], [-1.325, 5.741, 13.164], [-5.537, 6.08, 13.211], [-5.596, 9.035, 13.364], [-0.456, 3.066, 13.896], [-9.142, 8.822, 16.672], [-2.73, 2.397, 16.592], [-4.028, 7.551, 16.691], [-0.509, 0.242, 16.661], [-6.935, 6.718, 16.703], [-1.846, 5.448, 16.722], [0.308, 3.279, 17.93], [-6.116, 9.691, 17.955], [-4.84, 4.552, 17.933], [-7.398, 5.2, 19.102], [-2.269, 3.919, 19.074], [-8.676, 10.326, 19.094], [-2.918, 6.483, 19.122], [-1.615, 1.351, 19.064], [-8.034, 7.771, 19.117], [-5.475, 7.125, 19.887], [-0.334, 5.84, 19.853], [-10.6, 8.403, 19.875], [-3.454, 4.945, 21.378], [1.676, 3.67, 21.37], [-8.583, 6.232, 21.39], [-6.208, 4.168, 21.388], [-1.078, 2.883, 21.359], [-7.49, 9.296, 21.39], [-0.341, 5.836, 22.875], [-10.599, 8.406, 22.886], [-5.472, 7.123, 22.895], [-2.902, 6.478, 23.65], [-1.624, 1.348, 23.641], [-8.037, 7.765, 23.666], [-2.263, 3.914, 23.652], [-8.677, 10.332, 23.667], [-7.395, 5.2, 23.676]]}}, {"contact_face": "(110)", "contact_strains_percent": [-2.4, -2.5], "area_angstrom2": 74.0, "formula": "Sb35Si88V12", "electron_barrier_eV": 0.37, "hole_barrier_eV": 0.75, "interface_energy_J_per_m2": 0.94, "rough_electron_barriers_at_the_semiconductors_upper_and_lower_faces_from_the_field_in_its_middle_eV": [0.46, 0.28], "k_mesh": [6, 2, 1], "largest_force_eV_per_angstrom": 0.07, "relaxation_settled": true, "thickest_mixed_layer_angstrom": 1.1, "contact_atoms": 47, "contact_atoms_over_3.6_angstrom_from_the_semiconductors": 35, "structure_from_the_learned_potential": {"lattice_angstrom": [[3.846, 3.846, 0.0], [-11.539, 7.693, 0.0], [-4.115, -0.942, 39.261]], "species": ["Sb", "Sb", "Sb", "Sb", "Sb", "Sb", "Sb", "Sb", "Sb", "Sb", "Si", "Si", "Si", "Si", "Si", "Si", "Si", "Si", "Si", "Si", "Si", "Si", "Si", "Si", "Si", "Si", "Si", "Si", "Si", "Si", "Si", "Si", "Si", "Si", "Si", "Si", "Si", "Si", "Si", "Si", "Si", "Si", "Si", "Si", "Si", "Si", "Si", "Si", "Si", "Si", "Si", "Si", "Si", "Si", "Si", "Si", "Si", "Si", "Si", "Si", "Si", "Si", "Si", "Si", "Si", "Si", "Si", "Si", "Si", "Si", "Si", "Si", "Si", "Si", "Si", "Si", "Si", "Si", "Si", "Si", "Si", "Si", "Si", "Si", "Si", "Si", "Si", "Si", "Si", "Si", "Si", "Si", "Si", "Si", "Si", "Si", "Si", "Sb", "Sb", "Sb", "Si", "Sb", "Sb", "Sb", "Sb", "Sb", "Sb", "Sb", "Sb", "Sb", "Sb", "V", "V", "V", "V", "V", "V", "Sb", "Sb", "Sb", "Sb", "Sb", "Sb", "Sb", "Sb", "Sb", "Sb", "Sb", "Sb", "V", "V", "V", "V", "V", "V"], "cartesian_positions_angstrom": [[-2.411, 2.582, -15.174], [-3.586, 7.803, -15.37], [-8.646, 9.07, -15.175], [0.439, 3.541, -13.985], [-0.092, 0.332, -13.922], [-4.506, 4.784, -13.979], [-1.579, 5.566, -13.913], [-6.346, 7.107, -13.809], [-5.567, 10.08, -13.729], [-3.339, 7.707, -11.694], [-7.967, 7.617, -11.718], [-4.513, 3.873, -11.466], [3.139, 3.888, -11.385], [0.764, 3.793, -11.39], [-7.718, 9.56, -10.362], [0.012, 5.766, -10.303], [-7.654, 5.895, -10.163], [0.013, 1.923, -10.174], [-3.865, 5.7, -10.13], [-5.801, 9.619, -8.916], [-1.891, 5.691, -8.858], [-1.939, 2.016, -8.855], [-9.577, 9.541, -8.856], [-5.767, 5.849, -8.779], [1.928, 3.851, -7.546], [-1.918, 7.682, -7.523], [-9.622, 7.655, -7.48], [-5.774, 7.755, -7.455], [-1.913, 3.852, -7.419], [3.834, 3.848, -6.136], [-3.832, 7.699, -6.128], [-7.701, 7.69, -6.114], [0.032, 3.842, -6.12], [-3.863, 3.848, -6.117], [0.0, 1.923, -4.76], [-7.693, 5.77, -4.76], [-7.693, 9.616, -4.76], [0.0, 5.77, -4.76], [-3.846, 5.77, -4.76], [-5.77, 9.616, -3.4], [-1.923, 5.77, -3.4], [-5.77, 5.77, -3.4], [1.923, 1.923, -3.4], [-1.923, 1.923, -3.4], [-9.616, 7.693, -2.04], [-1.923, 7.693, -2.04], [-5.77, 7.693, -2.04], [1.923, 3.846, -2.04], [-1.923, 3.846, -2.04], [-3.846, 7.693, -0.68], [0.0, 3.846, -0.68], [-3.846, 3.846, -0.68], [-7.693, 7.693, -0.68], [3.846, 3.846, -0.68], [-7.693, 5.77, 0.68], [0.0, 5.77, 0.68], [-3.846, 5.77, 0.68], [-7.693, 9.616, 0.68], [0.0, 1.923, 0.68], [-1.923, 5.77, 2.04], [1.923, 1.923, 2.04], [-1.923, 1.923, 2.04], [-5.77, 5.77, 2.04], [-5.77, 9.616, 2.04], [-1.923, 7.693, 3.4], [1.923, 3.846, 3.4], [-1.923, 3.846, 3.4], [-5.77, 7.693, 3.4], [-9.616, 7.693, 3.4], [0.0, 3.846, 4.76], [-7.693, 7.693, 4.76], [3.846, 3.846, 4.76], [-3.846, 3.846, 4.76], [-3.846, 7.693, 4.76], [-0.005, 5.755, 6.123], [-7.72, 9.623, 6.146], [-0.01, 1.913, 6.135], [-3.812, 5.77, 6.106], [-7.693, 5.785, 6.103], [-5.744, 5.807, 7.417], [-5.764, 9.658, 7.47], [-1.94, 1.872, 7.492], [-1.91, 5.721, 7.509], [1.884, 1.922, 7.542], [-5.726, 3.888, 8.742], [-5.712, 7.726, 8.785], [-9.638, 7.687, 8.912], [-1.94, 3.748, 8.886], [1.848, 3.843, 8.94], [-7.606, 7.707, 10.154], [-3.758, 7.709, 10.112], [3.781, 3.772, 10.283], [-3.894, 3.844, 10.203], [-0.088, 3.827, 10.349], [-3.429, 5.795, 11.416], [-7.676, 9.537, 11.636], [-7.389, 5.783, 11.437], [-0.724, 5.827, 11.96], [-0.287, 1.815, 12.037], [-5.533, 9.969, 13.074], [-9.476, 8.823, 13.045], [-5.413, 6.23, 13.082], [-3.438, 2.513, 15.958], [-0.506, 3.428, 15.929], [-4.697, 7.766, 16.072], [-9.896, 9.08, 15.875], [-5.573, 4.598, 15.994], [-6.866, 9.776, 16.008], [-7.707, 6.807, 17.258], [-1.32, 0.416, 17.286], [-2.59, 5.522, 17.284], [-8.4, 9.357, 18.388], [-7.068, 4.22, 18.434], [-1.948, 2.967, 18.388], [-10.298, 7.437, 18.358], [-5.156, 6.124, 18.351], [-0.04, 4.852, 18.386], [0.6, 2.298, 19.169], [-5.802, 8.72, 19.155], [-4.507, 3.57, 19.163], [-8.731, 7.808, 20.664], [-3.605, 6.493, 20.685], [-2.321, 1.386, 20.699], [-11.857, 7.067, 20.678], [-6.715, 5.796, 20.653], [-1.587, 4.492, 20.711], [-5.797, 8.72, 22.139], [-4.531, 3.569, 22.148], [0.638, 2.292, 22.2], [-10.294, 7.414, 22.957], [-5.197, 6.131, 22.992], [-0.033, 4.843, 23.027], [-8.326, 9.389, 23.091], [-7.086, 4.243, 22.952], [-1.968, 2.944, 23.054]]}, "structure_relaxed_in_r2scan": {"lattice_angstrom": [[3.846, 3.846, 0.0], [-11.539, 7.693, 0.0], [-4.037, -0.876, 39.215]], "species": ["Sb", "Sb", "Sb", "Sb", "Sb", "Sb", "Sb", "Sb", "Sb", "Sb", "Si", "Si", "Si", "Si", "Si", "Si", "Si", "Si", "Si", "Si", "Si", "Si", "Si", "Si", "Si", "Si", "Si", "Si", "Si", "Si", "Si", "Si", "Si", "Si", "Si", "Si", "Si", "Si", "Si", "Si", "Si", "Si", "Si", "Si", "Si", "Si", "Si", "Si", "Si", "Si", "Si", "Si", "Si", "Si", "Si", "Si", "Si", "Si", "Si", "Si", "Si", "Si", "Si", "Si", "Si", "Si", "Si", "Si", "Si", "Si", "Si", "Si", "Si", "Si", "Si", "Si", "Si", "Si", "Si", "Si", "Si", "Si", "Si", "Si", "Si", "Si", "Si", "Si", "Si", "Si", "Si", "Si", "Si", "Si", "Si", "Si", "Si", "Sb", "Sb", "Sb", "Si", "Sb", "Sb", "Sb", "Sb", "Sb", "Sb", "Sb", "Sb", "Sb", "Sb", "V", "V", "V", "V", "V", "V", "Sb", "Sb", "Sb", "Sb", "Sb", "Sb", "Sb", "Sb", "Sb", "Sb", "Sb", "Sb", "V", "V", "V", "V", "V", "V"], "cartesian_positions_angstrom": [[-2.471, 2.547, -15.115], [-3.71, 7.729, -15.317], [-8.79, 8.992, -15.169], [0.388, 3.528, -13.977], [-0.168, 0.233, -13.93], [-4.598, 4.767, -13.97], [-1.618, 5.532, -13.936], [-6.555, 6.988, -13.853], [-5.752, 9.885, -13.822], [-3.383, 7.696, -11.666], [-8.153, 7.624, -11.712], [-4.558, 3.882, -11.435], [3.155, 3.864, -11.359], [0.759, 3.789, -11.392], [-7.708, 9.526, -10.338], [-0.001, 5.762, -10.298], [-7.671, 5.913, -10.166], [0.01, 1.918, -10.167], [-3.879, 5.701, -10.102], [-5.798, 9.612, -8.898], [-1.899, 5.688, -8.851], [-1.948, 2.015, -8.855], [-9.579, 9.534, -8.85], [-5.793, 5.84, -8.774], [1.928, 3.846, -7.554], [-1.923, 7.679, -7.524], [-9.619, 7.651, -7.471], [-5.773, 7.744, -7.446], [-1.916, 3.849, -7.411], [3.829, 3.848, -6.137], [-3.831, 7.697, -6.124], [-7.7, 7.692, -6.109], [0.037, 3.841, -6.121], [-3.87, 3.848, -6.116], [0.0, 1.923, -4.76], [-7.693, 5.77, -4.76], [-7.693, 9.616, -4.76], [0.0, 5.77, -4.76], [-3.846, 5.77, -4.76], [-5.77, 9.616, -3.4], [-1.923, 5.77, -3.4], [-5.77, 5.77, -3.4], [1.923, 1.923, -3.4], [-1.923, 1.923, -3.4], [-9.616, 7.693, -2.04], [-1.923, 7.693, -2.04], [-5.77, 7.693, -2.04], [1.923, 3.846, -2.04], [-1.923, 3.846, -2.04], [-3.846, 7.693, -0.68], [0.0, 3.846, -0.68], [-3.846, 3.846, -0.68], [-7.693, 7.693, -0.68], [3.846, 3.846, -0.68], [-7.693, 5.77, 0.68], [0.0, 5.77, 0.68], [-3.846, 5.77, 0.68], [-7.693, 9.616, 0.68], [0.0, 1.923, 0.68], [-1.923, 5.77, 2.04], [1.923, 1.923, 2.04], [-1.923, 1.923, 2.04], [-5.77, 5.77, 2.04], [-5.77, 9.616, 2.04], [-1.923, 7.693, 3.4], [1.923, 3.846, 3.4], [-1.923, 3.846, 3.4], [-5.77, 7.693, 3.4], [-9.616, 7.693, 3.4], [0.0, 3.846, 4.76], [-7.693, 7.693, 4.76], [3.846, 3.846, 4.76], [-3.846, 3.846, 4.76], [-3.846, 7.693, 4.76], [0.0, 5.753, 6.123], [-7.718, 9.621, 6.146], [-0.002, 1.913, 6.131], [-3.808, 5.77, 6.107], [-7.692, 5.784, 6.1], [-5.745, 5.813, 7.411], [-5.762, 9.659, 7.462], [-1.928, 1.869, 7.487], [-1.903, 5.719, 7.506], [1.887, 1.921, 7.544], [-5.72, 3.89, 8.723], [-5.717, 7.732, 8.779], [-9.636, 7.681, 8.906], [-1.935, 3.744, 8.875], [1.859, 3.844, 8.933], [-7.613, 7.692, 10.149], [-3.754, 7.707, 10.082], [3.792, 3.753, 10.279], [-3.892, 3.844, 10.178], [-0.079, 3.838, 10.328], [-3.415, 5.799, 11.375], [-7.663, 9.516, 11.634], [-7.373, 5.764, 11.41], [-0.735, 5.841, 11.931], [-0.259, 1.816, 12.015], [-5.507, 9.865, 13.052], [-9.469, 8.744, 13.037], [-5.386, 6.258, 13.038], [-3.441, 2.54, 15.965], [-0.53, 3.486, 15.932], [-4.7, 7.746, 16.049], [-9.915, 9.153, 15.847], [-5.585, 4.604, 15.964], [-6.863, 9.79, 16.022], [-7.732, 6.81, 17.184], [-1.34, 0.441, 17.213], [-2.614, 5.543, 17.24], [-8.391, 9.396, 18.341], [-7.097, 4.25, 18.433], [-1.966, 2.984, 18.388], [-10.313, 7.476, 18.321], [-5.172, 6.172, 18.369], [-0.047, 4.893, 18.392], [0.586, 2.342, 19.141], [-5.821, 8.754, 19.132], [-4.53, 3.602, 19.157], [-8.736, 7.834, 20.608], [-3.61, 6.515, 20.689], [-2.328, 1.397, 20.676], [-11.877, 7.112, 20.662], [-6.753, 5.844, 20.629], [-1.621, 4.534, 20.697], [-5.827, 8.757, 22.094], [-4.552, 3.609, 22.122], [0.609, 2.321, 22.129], [-10.282, 7.475, 22.898], [-5.216, 6.176, 22.962], [-0.053, 4.872, 23.006], [-8.377, 9.388, 23.022], [-7.101, 4.276, 22.936], [-1.981, 2.954, 23.015]]}}, {"contact_face": "(101)", "contact_strains_percent": [6.4, -1.7], "area_angstrom2": 88.8, "formula": "Sb36Si108V16", "electron_barrier_eV": 0.62, "hole_barrier_eV": 0.5, "interface_energy_J_per_m2": 0.95, "k_mesh": [6, 2, 1], "largest_force_eV_per_angstrom": 0.059, "relaxation_settled": true, "thickest_mixed_layer_angstrom": 0.0, "contact_atoms": 52, "contact_atoms_over_3.6_angstrom_from_the_semiconductors": 36, "structure_from_the_learned_potential": {"lattice_angstrom": [[3.846, 3.846, 0.0], [-11.539, 11.539, 0.0], [-0.029, 0.131, 37.93]], "species": ["Sb", "Sb", "Sb", "V", "V", "V", "Sb", "Sb", "Sb", "Sb", "Sb", "V", "V", "Sb", "Sb", "Sb", "Sb", "Si", "Si", "Si", "Si", "Si", "Si", "Si", "Si", "Si", "Si", "Si", "Si", "Si", "Si", "Si", "Si", "Si", "Si", "Si", "Si", "Si", "Si", "Si", "Si", "Si", "Si", "Si", "Si", "Si", "Si", "Si", "Si", "Si", "Si", "Si", "Si", "Si", "Si", "Si", "Si", "Si", "Si", "Si", "Si", "Si", "Si", "Si", "Si", "Si", "Si", "Si", "Si", "Si", "Si", "Si", "Si", "Si", "Si", "Si", "Si", "Si", "Si", "Si", "Si", "Si", "Si", "Si", "Si", "Si", "Si", "Si", "Si", "Si", "Si", "Si", "Si", "Si", "Si", "Si", "Si", "Si", "Si", "Si", "Si", "Si", "Si", "Si", "Si", "Si", "Si", "Si", "Si", "Si", "Si", "Si", "Si", "Si", "Si", "Si", "Si", "Si", "Si", "Si", "Si", "Si", "Si", "Si", "Si", "Sb", "Sb", "Sb", "Sb", "V", "V", "Sb", "Sb", "Sb", "Sb", "Sb", "V", "V", "V", "Sb", "Sb", "Sb", "Sb", "Sb", "Sb", "V", "V", "V", "Sb", "Sb", "Sb", "Sb", "Sb", "Sb", "V", "V", "V", "Sb", "Sb", "Sb"], "cartesian_positions_angstrom": [[-3.31, 6.712, -16.23], [-0.838, 1.307, -16.322], [-5.923, 11.738, -16.286], [1.623, 2.602, -15.86], [-7.299, 9.22, -15.866], [-0.953, 8.174, -15.672], [-2.867, 10.301, -15.37], [-9.412, 11.396, -15.37], [-0.219, 5.547, -15.146], [-7.786, 13.845, -14.054], [-5.225, 9.283, -13.998], [-7.095, 11.186, -13.898], [1.816, 4.109, -13.877], [-2.731, 4.507, -13.749], [-0.27, 2.432, -13.699], [-8.463, 8.716, -13.334], [-2.193, 7.386, -13.139], [-7.591, 11.42, -11.605], [-0.149, 7.716, -11.535], [-4.53, 7.794, -11.564], [3.18, 3.796, -11.557], [0.744, 3.873, -11.52], [-7.023, 7.744, -11.372], [-7.762, 13.386, -10.294], [-3.954, 5.834, -10.252], [0.054, 1.901, -10.298], [0.085, 5.78, -10.247], [-3.886, 9.649, -10.217], [-7.617, 9.632, -10.096], [-1.931, 5.776, -8.951], [-5.809, 13.46, -8.895], [-1.856, 1.979, -8.871], [-9.619, 13.383, -8.853], [-1.968, 9.58, -8.824], [-5.732, 9.692, -8.742], [1.933, 3.84, -7.542], [-1.915, 3.887, -7.507], [-1.918, 7.652, -7.494], [-5.767, 7.693, -7.479], [-9.627, 11.501, -7.473], [-5.771, 11.605, -7.435], [-7.683, 7.709, -6.108], [-7.706, 11.538, -6.109], [-3.838, 3.844, -6.132], [-3.842, 7.678, -6.126], [-11.554, 11.531, -6.13], [0.016, 3.86, -6.145], [-7.693, 9.616, -4.76], [-7.693, 13.462, -4.76], [-3.846, 5.77, -4.76], [-3.846, 9.616, -4.76], [0.0, 1.923, -4.76], [0.0, 5.77, -4.76], [-5.77, 5.77, -3.4], [-5.77, 9.616, -3.4], [-1.923, 1.923, -3.4], [-1.923, 5.77, -3.4], [-9.616, 9.616, -3.4], [-9.616, 13.462, -3.4], [-5.77, 7.693, -2.04], [-5.77, 11.539, -2.04], [-1.923, 3.846, -2.04], [-1.923, 7.693, -2.04], [-9.616, 11.539, -2.04], [1.923, 3.846, -2.04], [-3.846, 3.846, -0.68], [-3.846, 7.693, -0.68], [-11.539, 11.539, -0.68], [0.0, 3.846, -0.68], [-7.693, 7.693, -0.68], [-7.693, 11.539, -0.68], [-3.846, 5.77, 0.68], [-3.846, 9.616, 0.68], [0.0, 1.923, 0.68], [0.0, 5.77, 0.68], [-7.693, 9.616, 0.68], [-7.693, 13.462, 0.68], [-1.923, 1.923, 2.04], [-1.923, 5.77, 2.04], [-9.616, 9.616, 2.04], [-9.616, 13.462, 2.04], [-5.77, 5.77, 2.04], [-5.77, 9.616, 2.04], [-1.923, 3.846, 3.4], [-1.923, 7.693, 3.4], [-9.616, 11.539, 3.4], [1.923, 3.846, 3.4], [-5.77, 7.693, 3.4], [-5.77, 11.539, 3.4], [-11.539, 11.539, 4.76], [0.0, 3.846, 4.76], [-7.693, 7.693, 4.76], [-7.693, 11.539, 4.76], [-3.846, 3.846, 4.76], [-3.846, 7.693, 4.76], [-0.002, 1.913, 6.136], [0.023, 5.776, 6.121], [-7.69, 9.634, 6.135], [-7.697, 13.457, 6.138], [-3.852, 5.772, 6.103], [-3.87, 9.601, 6.117], [-1.918, 5.82, 7.435], [-1.938, 9.564, 7.442], [-9.625, 13.414, 7.512], [-9.615, 9.644, 7.502], [1.933, 5.765, 7.523], [-5.773, 9.622, 7.518], [-1.924, 3.936, 8.791], [-5.823, 7.61, 8.783], [1.896, 3.786, 8.873], [-5.697, 11.587, 8.874], [-1.907, 7.688, 8.873], [-9.626, 11.518, 8.954], [-3.918, 7.621, 10.119], [-0.056, 3.88, 10.224], [-3.782, 3.896, 10.22], [-7.615, 11.509, 10.224], [3.771, 3.838, 10.324], [-7.631, 7.666, 10.316], [-4.476, 9.502, 11.425], [-0.8, 1.968, 11.427], [0.636, 5.819, 11.471], [-6.921, 9.623, 11.539], [-3.972, 5.802, 11.618], [-7.678, 13.396, 11.617], [-5.721, 12.843, 13.242], [-3.086, 8.178, 13.345], [-0.127, 2.968, 13.741], [-8.971, 12.6, 13.823], [-4.495, 5.71, 13.944], [-7.12, 10.455, 13.892], [0.168, 6.595, 13.996], [-6.394, 7.698, 14.086], [-2.155, 5.22, 15.27], [-4.844, 10.252, 15.372], [-11.395, 11.47, 15.377], [-6.949, 12.475, 15.796], [-1.66, 2.333, 15.948], [-4.276, 7.447, 15.886], [-1.827, 8.742, 16.275], [-8.324, 9.916, 16.202], [0.762, 3.737, 16.484], [-9.093, 13.075, 17.474], [-6.458, 8.036, 17.543], [-0.044, 6.824, 17.585], [-1.475, 4.322, 17.98], [-6.595, 14.373, 17.869], [-4.006, 9.414, 17.959], [-0.837, 1.29, 18.345], [-5.996, 11.473, 18.231], [-3.375, 6.411, 18.322], [0.64, 4.06, 19.761], [-8.243, 10.296, 19.612], [-1.808, 9.125, 19.699], [-1.192, 6.216, 20.089], [-10.2, 12.278, 19.922], [-3.797, 11.274, 20.0], [-2.588, 3.698, 20.572], [-7.806, 13.74, 20.336], [-5.144, 8.76, 20.419]]}, "structure_relaxed_in_r2scan": {"lattice_angstrom": [[3.846, 3.846, 0.0], [-11.539, 11.539, 0.0], [-0.147, 0.014, 37.813]], "species": ["Sb", "Sb", "Sb", "V", "V", "V", "Sb", "Sb", "Sb", "Sb", "Sb", "V", "V", "Sb", "Sb", "Sb", "Sb", "Si", "Si", "Si", "Si", "Si", "Si", "Si", "Si", "Si", "Si", "Si", "Si", "Si", "Si", "Si", "Si", "Si", "Si", "Si", "Si", "Si", "Si", "Si", "Si", "Si", "Si", "Si", "Si", "Si", "Si", "Si", "Si", "Si", "Si", "Si", "Si", "Si", "Si", "Si", "Si", "Si", "Si", "Si", "Si", "Si", "Si", "Si", "Si", "Si", "Si", "Si", "Si", "Si", "Si", "Si", "Si", "Si", "Si", "Si", "Si", "Si", "Si", "Si", "Si", "Si", "Si", "Si", "Si", "Si", "Si", "Si", "Si", "Si", "Si", "Si", "Si", "Si", "Si", "Si", "Si", "Si", "Si", "Si", "Si", "Si", "Si", "Si", "Si", "Si", "Si", "Si", "Si", "Si", "Si", "Si", "Si", "Si", "Si", "Si", "Si", "Si", "Si", "Si", "Si", "Si", "Si", "Si", "Si", "Sb", "Sb", "Sb", "Sb", "V", "V", "Sb", "Sb", "Sb", "Sb", "Sb", "V", "V", "V", "Sb", "Sb", "Sb", "Sb", "Sb", "Sb", "V", "V", "V", "Sb", "Sb", "Sb", "Sb", "Sb", "Sb", "V", "V", "V", "Sb", "Sb", "Sb"], "cartesian_positions_angstrom": [[-3.323, 6.741, -16.099], [-0.846, 1.299, -16.365], [-5.958, 11.762, -16.232], [1.654, 2.53, -15.958], [-7.326, 9.22, -15.808], [-0.92, 8.16, -15.631], [-2.879, 10.291, -15.244], [-9.44, 11.327, -15.366], [-0.148, 5.584, -15.082], [-7.843, 13.754, -14.086], [-5.254, 9.233, -13.921], [-7.105, 11.135, -13.873], [1.894, 4.144, -13.906], [-2.655, 4.459, -13.712], [-0.113, 2.379, -13.753], [-8.513, 8.683, -13.274], [-2.131, 7.381, -13.105], [-7.579, 11.414, -11.582], [-0.11, 7.697, -11.51], [-4.605, 7.795, -11.568], [3.144, 3.808, -11.515], [0.773, 3.84, -11.474], [-7.067, 7.735, -11.319], [-7.744, 13.396, -10.283], [-3.959, 5.834, -10.272], [0.036, 1.894, -10.274], [0.092, 5.749, -10.243], [-3.92, 9.63, -10.208], [-7.646, 9.636, -10.057], [-1.933, 5.778, -8.963], [-5.823, 13.458, -8.859], [-1.866, 1.977, -8.855], [-9.617, 13.373, -8.853], [-1.98, 9.575, -8.841], [-5.752, 9.693, -8.723], [1.935, 3.834, -7.549], [-1.92, 3.891, -7.502], [-1.913, 7.654, -7.502], [-5.77, 7.685, -7.485], [-9.631, 11.504, -7.459], [-5.779, 11.598, -7.415], [-7.68, 7.708, -6.106], [-7.713, 11.536, -6.099], [-3.839, 3.847, -6.132], [-3.841, 7.678, -6.13], [-11.562, 11.531, -6.124], [0.019, 3.86, -6.148], [-7.693, 9.616, -4.76], [-7.693, 13.462, -4.76], [-3.846, 5.77, -4.76], [-3.846, 9.616, -4.76], [0.0, 1.923, -4.76], [0.0, 5.77, -4.76], [-5.77, 5.77, -3.4], [-5.77, 9.616, -3.4], [-1.923, 1.923, -3.4], [-1.923, 5.77, -3.4], [-9.616, 9.616, -3.4], [-9.616, 13.462, -3.4], [-5.77, 7.693, -2.04], [-5.77, 11.539, -2.04], [-1.923, 3.846, -2.04], [-1.923, 7.693, -2.04], [-9.616, 11.539, -2.04], [1.923, 3.846, -2.04], [-3.846, 3.846, -0.68], [-3.846, 7.693, -0.68], [-11.539, 11.539, -0.68], [0.0, 3.846, -0.68], [-7.693, 7.693, -0.68], [-7.693, 11.539, -0.68], [-3.846, 5.77, 0.68], [-3.846, 9.616, 0.68], [0.0, 1.923, 0.68], [0.0, 5.77, 0.68], [-7.693, 9.616, 0.68], [-7.693, 13.462, 0.68], [-1.923, 1.923, 2.04], [-1.923, 5.77, 2.04], [-9.616, 9.616, 2.04], [-9.616, 13.462, 2.04], [-5.77, 5.77, 2.04], [-5.77, 9.616, 2.04], [-1.923, 3.846, 3.4], [-1.923, 7.693, 3.4], [-9.616, 11.539, 3.4], [1.923, 3.846, 3.4], [-5.77, 7.693, 3.4], [-5.77, 11.539, 3.4], [-11.539, 11.539, 4.76], [0.0, 3.846, 4.76], [-7.693, 7.693, 4.76], [-7.693, 11.539, 4.76], [-3.846, 3.846, 4.76], [-3.846, 7.693, 4.76], [-0.008, 1.915, 6.14], [0.03, 5.773, 6.12], [-7.68, 9.64, 6.129], [-7.7, 13.458, 6.133], [-3.853, 5.77, 6.1], [-3.869, 9.601, 6.107], [-1.915, 5.8, 7.423], [-1.94, 9.566, 7.434], [-9.626, 13.43, 7.511], [-9.613, 9.658, 7.477], [1.929, 5.767, 7.54], [-5.762, 9.63, 7.51], [-1.92, 3.934, 8.808], [-5.818, 7.618, 8.764], [1.889, 3.794, 8.892], [-5.683, 11.61, 8.838], [-1.908, 7.671, 8.836], [-9.628, 11.53, 8.932], [-3.903, 7.614, 10.082], [-0.052, 3.91, 10.259], [-3.808, 3.893, 10.198], [-7.603, 11.514, 10.16], [3.777, 3.843, 10.327], [-7.622, 7.716, 10.292], [-4.475, 9.523, 11.338], [-0.827, 1.988, 11.415], [0.591, 5.853, 11.512], [-6.889, 9.676, 11.5], [-4.051, 5.795, 11.587], [-7.677, 13.37, 11.585], [-5.741, 12.719, 13.225], [-3.167, 8.231, 13.295], [-0.321, 2.339, 13.952], [-9.012, 12.39, 13.709], [-4.572, 5.753, 13.909], [-7.2, 10.324, 13.894], [0.066, 6.832, 14.014], [-6.41, 7.687, 14.068], [-2.234, 5.432, 15.335], [-4.873, 10.17, 15.335], [-11.415, 10.876, 15.117], [-6.966, 12.165, 15.781], [-1.86, 2.684, 16.019], [-4.321, 7.463, 15.932], [-1.844, 8.754, 16.272], [-8.389, 9.739, 16.201], [0.713, 3.872, 16.232], [-9.269, 12.937, 17.312], [-6.562, 7.919, 17.528], [-0.104, 6.885, 17.652], [-1.525, 4.433, 17.946], [-6.715, 14.147, 17.752], [-4.078, 9.277, 17.938], [-0.849, 1.114, 18.102], [-6.075, 11.303, 18.252], [-3.466, 6.439, 18.378], [0.601, 3.956, 19.572], [-8.364, 10.186, 19.543], [-1.91, 9.106, 19.685], [-1.265, 6.3, 20.158], [-10.307, 12.202, 19.802], [-3.892, 11.167, 20.002], [-2.569, 3.685, 20.474], [-7.894, 13.612, 20.197], [-5.237, 8.687, 20.444]]}}], "notes_on_the_results": {"notes": ["the search could add or remove atoms at the chemical potentials given, as if from a reservoir, and the interface energy includes what that gained; had the two crystals been their only source, with pure elements left over, the same cells would give 0.85 J/m², or less if those elements reacted in turn"]}, "run_times": ["structure search with the learned potential PET-MAD, 3 runs (135 to 160 atoms): 805 to 983 s each on 16 vCPUs (AMD EPYC).", "r²SCAN relaxation in our DFT code, 3 runs (135 to 160 atoms): 989 to 1,448 s each on 16 vCPUs (Intel Xeon).", "r²SCAN single point in our DFT code (138 atoms): 524 s on 16 vCPUs (AMD EPYC).", "r²SCAN single point in our DFT code, 2 runs (135 to 160 atoms): 111 to 232 s each on 16 vCPUs (AMD EPYC, Intel Xeon)."]}